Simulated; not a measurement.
{"formula": "Sc8MgC5", "space_group": "C2/m", "property": "Bader charges", "method": {"name": "r²SCAN, with Bader's analysis of the density", "program": "our DFT code", "known_error": "In our tests on over 100 crystals, our DFT code's and VASP's mean charges of an element differed by 0.01 e in the median, and by about 0.3 e at most, in perchlorates, where our DFT code's match a calculation with all the electrons."}, "notes": ["Sites are numbered by element in the order of the structure's list, and are given only where an element's atoms differ by 0.05 e or more.", "A Bader charge is not an oxidation state: in a salt it's usually smaller, and in an alloy it also counts how the atoms share the space.", "Our own script averages the atoms' charges, and gives any maximum of the density on a bond between two like atoms of a non-metal or metalloid to those atoms.", "Electrons between the atoms, as in an electride, count as an atom's unless the density has a maximum there."], "values": {"mean_charges_e": {"Sc": 1.6, "Mg": -1.43, "C": -2.27}, "charges_of_unlike_sites_e": {"Sc1": 1.62, "Sc2": 1.71, "Sc3": 1.54, "Sc4": 1.53, "C1": -2.34, "C2": -2.21, "C3": -2.3}, "mean_basin_volumes_Å3": {"Sc": 12.0, "Mg": 42.5, "C": 19.4}}, "structure": {"cell": {"a": 17.101, "b": 3.35, "c": 8.46, "beta": 103.5}, "sites": [["Sc", "4i", 0.0771, 0, 0.6406], ["Sc", "4i", 0.2668, 0, 0.351], ["Sc", "4i", 0.3257, 0, 0.0188], ["Sc", "4i", 0.4096, 0, 0.6611], ["Mg", "2a", 0, 0, 0], ["C", "2d", 0, 0.5, 0.5], ["C", "4i", 0.1614, 0, 0.4689], ["C", "4i", 0.2056, 0, 0.8329]], "relaxed_in": "r²SCAN", "starting_structure": "a calculated one from the Alexandria database"}, "ground_state": {"method": "r²SCAN", "program": "our DFT code", "energy_above_hull_meV_per_atom": 26, "magnetic_order": "none"}, "run_times": {"this_property": ["Our DFT code, r²SCAN single point with Bader charges (14 atoms, 450 k-points): 16 s on 16 vCPUs (AMD EPYC)."]}}